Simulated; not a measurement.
{"formula": "Ag4AsSe3", "space_group": "Cc", "property": "orbital make-up of the electronic states", "method": {"name": "r²SCAN, with Löwdin's projections of the states", "program": "our DFT code", "known_error": "In our tests on 61 crystals, our DFT code and VASP agreed within 0.05 eV on a centre and 1 point on a share nine times in ten, but another choice of orbitals often changes a share by 10 to 60% of itself, and typically moves a centre by 0.1 eV, or by 0.3 for an early metal's d and 0.7 for a metal's p."}, "notes": ["Our DFT code projects the states on free atoms' orbitals, made orthogonal by Löwdin's method, and our own script averages over energy, so counts and shares are approximate.", "A shell's centre is the mean energy of the middle 80% of its filled states, over all its element's atoms, and its marks are the means around their 10% and 90% points. Its count includes its share of the bonds, so a formally empty shell has one too.", "Energies are from the Fermi level, and states are counted down to −12 eV, or −17 for As 4s, As 4p and Se 4p. A shell may have gaps between its marks, so its centre is a mean and needn't be a level. Weight in a distant band can pull a mark far out, and the centre too.", "Densities of states are of both spins, and are converged to about 5%, except beside narrow peaks and in dips. Those at the Fermi level are averaged over about 0.1 eV, so beside a steep edge they take in its tail.", "The rest of the states lies in shells that aren't named, such as most elements' outer s, or in no orbital, as between the atoms. Most metals' empty p shells aren't projected on, so their neighbours' counts and shares take in part of that weight.", "These states are calculated without spin–orbit coupling, which would split Se 4p.", "The remaining notes are on the crystal's structure and ground state.", "r²SCAN puts Cu's and Ag's filled d levels too high, so such a compound's gap is typically 0.6 to 1.1 eV too narrow, and can close."], "caution": "The crystal's structure or ground state is in some doubt; see the notes after the results.", "values": {"filled_shells": {"Ag 4d": {"electrons_per_atom": 9.8, "centre_eV": -4.36, "lower_mark_eV": -5.5, "upper_mark_eV": -3.0}, "As 4s": {"electrons_per_atom": 1.8, "centre_eV": -10.8, "lower_mark_eV": -14.9, "upper_mark_eV": -4.1}, "As 4p": {"electrons_per_atom": 3.1, "centre_eV": -3.76, "lower_mark_eV": null, "upper_mark_eV": -0.7}, "Se 4p": {"electrons_per_atom": 4.6, "centre_eV": -3.48, "lower_mark_eV": -6.0, "upper_mark_eV": -1.2}}, "states_at_the_fermi_level_per_eV_per_atom": 0.18, "mean_states_per_eV_per_atom_in_ranges_from_the_fermi_level": {"−1.5 to 0 eV": 0.34, "−0.3 to 0 eV": 0.25, "0 to 0.3 eV": 0.27, "0 to 1.5 eV": 0.15}, "shares_at_the_fermi_level_percent": {"As 4p": 38, "Se 4p": 37, "Ag 4d": 12, "As 4s": 1, "the rest": 11}, "states_at_the_fermi_level_per_eV_per_atom_of_its_element": {"Ag 4d": 0.044, "As 4s": 0.01, "As 4p": 0.54, "Se 4p": 0.18}}, "structure": {"cell": {"a": 13.379, "b": 6.366, "c": 8.858, "beta": 90.25}, "sites": [["Ag", "4a", 0, 0.1297, 0], ["Ag", "4a", 0.1058, 0.1299, 0.2764], ["Ag", "4a", 0.1257, 0.3259, 0.7228], ["Ag", "4a", 0.2747, 0.3151, 0.1234], ["As", "4a", 0.4013, 0.1652, 0.7208], ["Se", "4a", 0.0201, 0.4579, 0.4055], ["Se", "4a", 0.1889, 0.0398, 0.5398], ["Se", "4a", 0.3394, 0.4693, 0.8539]], "relaxed_in": "r²SCAN", "starting_structure": "a calculated one from the Alexandria database"}, "ground_state": {"method": "r²SCAN", "program": "our DFT code", "energy_above_hull_meV_per_atom": 90, "magnetic_order": "none"}, "notes_on_the_results": {"notes": ["Part of As 4p lies far down, among the s bands, which pull its lower mark down to −8.8 eV, so that isn't given as a value.", "Within 1.5 eV of the Fermi level the density of states, per eV and atom and averaged over about 0.1 eV, is highest (0.59) at the lower end of that range. Unaveraged, it is under 0.002, as in a gap or a very light band, from about +0.47 to +0.92 eV.", "The remaining notes are on the crystal's structure and ground state.", "The crystal's relaxation moved far from the starting structure."]}, "run_times": {"this_property": ["Our DFT code, r²SCAN single point with density of states (16 atoms, 144 k-points, 1,152-point k-mesh for the density of states): 2.9 min on 16 vCPUs (AMD EPYC)."]}}